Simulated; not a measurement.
{"formula": "LiNbO3", "space_group": "R3c", "property": "band gap", "method": {"name": "HSE06, without phonons or spin–orbit coupling, but for the values that name the coupling", "program": "dft"}, "notes": ["HSE06's band edges were sought on its k-mesh, at points where the ground state's bands lie at or near their edges, and where its own levels pointed to a narrower gap. So a place that symmetry doesn't fix is usually taken from those bands, and is only rough.", "Coordinates of k are in the reciprocal axes of the conventional cell."], "values": {"band_gap_eV": 5.03, "gap_type": "indirect", "valence_top_at": "near k = (0, 0, 0.43)", "conduction_bottom_at": "near k = (0.23, 0.38, 1)", "least_direct_gap_eV": 5.1, "least_direct_gap_at": "Γ", "band_gap_with_spin_orbit_eV": 4.99}, "measured": ["The measured optical gap is 3.95 eV, taking the gap as indirect, at an unstated temperature, by optical absorption, on a near-stoichiometric single crystal, taken here to be of the form with space group R3c (Bhatt et al., Physica Status Solidi A, 2012).", "A measured optical gap includes the effect of vibrations, which usually narrow it, by as much as 1 eV in the widest gaps. The exciton's binding lowers it too, and only some calculations include that. It can lie above a calculated one where the gap is indirect or forbidden, or where it is read from a Tauc plot, which depends on the kind of transition that is assumed.", "Measured: band gap 4.0 eV (approximate value).", "Measured: optical gap 3.8 eV (single crystal, approximate, absorption edge at 330 nm).", "Measured: optical gap 3.8 eV (single crystal, onset of fundamental absorption, approximate).", "Measured: smallest direct gap 4.0 eV (single crystal, 298 K, direct transition).", "Measured: smallest direct gap 4.3 eV (single crystal, 298 K, direct transition).", "Measured: smallest direct gap 4.12 eV (optical absorption)."], "structure": {"cell": {"a": 5.138, "c": 13.885}, "sites": [["Li", "6a", 0, 0, 0], ["Nb", "6a", 0, 0, 0.218], ["O", "18b", 0.0448, 0.3436, 0.281]], "relaxed_in": "r²SCAN", "starting_structure": "a calculated one from the Materials Project"}, "ground_state": {"method": "r²SCAN", "program": "dft", "energy_above_hull_meV_per_atom": 0, "band_gap_eV": 4.0, "magnetic_order": "none"}, "notes_on_the_results": {"notes": ["The gap with spin–orbit coupling is HSE06's, less the 0.04 eV that the coupling takes from the gap in r²SCAN on this structure.", "The remaining notes are on the crystal's structure and ground state.", "The crystal's relaxation began in space group P1 with 60 atoms in the primitive cell, and ended within 0.03 Å of the higher symmetry of space group R3c."], "on_the_method": {"known_error": "In our tests on 35 oxides of early transition metals to which it gave over 4 eV, HSE06's gap was always wider than the measured one, mostly an edge of absorption, by 1.0 eV on average."}}, "run_times": {"this_property": ["HSE06 single point with band energies (10 atoms, 4×4×4 k-mesh, bands at 5 k-points): 16 s on 16 vCPUs (AMD EPYC).", "r²SCAN+SOC single point with band energies (10 atoms, 108 k-points, with a search for the band edges over many further k-points): 10 s on 16 vCPUs (AMD EPYC).", "Together these used 6.9 vCPU-minutes.", "Of these, the runs added for a study of the band edges with spin–orbit coupling (methods run: r²SCAN+SOC) used 2.7 vCPU-minutes.", "A calculation may also rest on runs that weren't added for it."]}}